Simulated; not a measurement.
{"formula": "CaSbF6", "space_group": "R-3", "property": "magnetic ground state among collinear orders", "method": {"name": "r²SCAN", "program": "dft", "known_error": "On insulators without a U in our tests, it told rightly whether a magnet has a net moment or is an antiferromagnet in 124 of 135, missed measured ordered moments by 0.4 μB on average, and gave an order to 9 of 22 that really have none. Its competing phases and elements may have used any of our builds. Put on one zero, their energies agreed within 0.13 meV per atom in nine of ten, but about one magnetic run in fifty ended in another state."}, "notes": ["The moments are spins alone, and a site's is that within a sphere whose radius is about 0.4 of its atom's shortest bond.", "The values with spin–orbit coupling rest on a further run, with no atom moved and the spins started along c. All the others leave it out."], "caution": "Some of these results are doubtful; see the notes after them.", "values": {"magnetic_order": "antiferromagnetic", "kind_of_order_is_decided_in_this_method": true, "net_moment_μB_per_formula_unit": 0.0, "site_moments_μB": {"Sb": [0.18, -0.18], "F": [0.09, -0.09]}, "with_spin_orbit": {"sizes_of_spin_moments_μB": {"Sb": 0.18}}, "without_it_on_the_same_k_points": {"sizes_of_spin_moments_μB": {"Sb": 0.18}}, "list_of_orders": [{"order": "the ground state's order (spins opposed in 2/3 of the Sb–Sb pairs at 5.68 Å and 1/3 at 5.99 Å)", "energy_meV_per_magnetic_atom": -1.1}, {"order": "spins opposed in none of the Sb–Sb pairs at 5.68 Å and all at 5.99 Å", "energy_meV_per_magnetic_atom": -1.1}, {"order": "spins opposed in 2/3 of the Sb–Sb pairs at 5.68 Å and 2/3 at 5.99 Å", "energy_meV_per_magnetic_atom": -0.4}, {"order": "parallel spins", "energy_meV_per_magnetic_atom": 0}]}, "structure": {"cell": {"a": 5.684, "c": 15.035}, "sites": [["Ca", "3a", 0, 0, 0], ["Sb", "3b", 0, 0, 0.5], ["F", "18f", 0.0186, 0.4059, 0.2453]], "relaxed_in": "r²SCAN", "starting_structure": "a calculated one from the Materials Project"}, "ground_state": {"method": "r²SCAN", "program": "dft", "energy_above_hull_meV_per_atom": 155}, "notes_on_the_results": {"notes": ["By their coarse meshes of k-points, the list's energies can be several meV off.", "Spins are parallel out to 2.89 Å, and opposed in 2/3 of the F–F pairs at 3.17 Å and in 1/3 at 3.22 Å.", "This is the lowest state found from five collinear starts. The list's distances and energies, per Sb or F atom, are from rougher runs with fewer k-points, on the structure relaxed from parallel spins. With the full k-points, and relaxed only where that promised a gain, this state lies 1.1 meV per Sb or F atom below parallel spins. Relaxing this order promised next to no gain, so its structure is the one to which the parallel start relaxed. The list leaves out the state without moments, which lies at +19.4.", "Where a spin is spread over several atoms, as here, the gap in r²SCAN was typically about half of HSE06's in our tests.", "By the formula's charges, its Sb has a partly filled s shell, so in the real crystal those ions may split into two valences, and have no moments. In our tests the lowest forms of BaBiO₃, SrBiO₃ and BiO₂ had two Bi sites and no moments."]}}